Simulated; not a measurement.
{"formula": "Rb3BaMg2Cl9", "space_group": "P-3m1", "property": "relaxed structure and formation energy", "method": {"name": "r²SCAN+rVV10", "program": "dft"}, "notes": ["A learned potential took the relaxation's first steps, and DFT finished it. No distortion of lower symmetry was looked for, except any that an order of spins or orbitals brings, so the crystal may be unstable against one.", "The hull is built from a list of measured and predicted phases of these elements, in the same method. Most of those were relaxed by a learned potential and then loosely by DFT, which in a few left the potential's cell as it was.", "A label such as Rb1 counts that element's sites, in the structure's order.", "The formation energy is relative to bcc Rb, bcc Ba, hcp Mg and Cl₂ molecules.", "Our list of phases has no other structure of this formula, so none was compared.", "The gap of a halide in r²SCAN+rVV10 is typically 25 to 35% too narrow, by our tests."], "values": {"formation_energy_eV_per_atom": -2.387, "energy_above_hull_meV_per_atom": 67, "cohesive_energy_eV_per_atom": 3.73, "band_gap_eV": 5.2, "gap_is_direct": false, "least_direct_gap_eV": 5.25, "density_g_per_cm3": 2.85, "volume_Å3_per_atom": 29.53, "magnetic_order": "none", "dimensions_of_bonding": 3, "is_polar": false, "nearest_neighbours_Å": {"Mg–Cl": 2.44, "Ba–Cl": 2.97, "Rb–Cl": 3.37}, "neighbours": {"Rb1": "12 Cl (6 at 3.59 and 6 at 3.61 Å) [RbCl₁₂ cuboctahedron]", "Rb2": "9 Cl (3 at 3.37 and 6 at 3.62 Å)", "Ba": "6 Cl at 2.97 Å [BaCl₆ octahedron, angles 78 to 102°]", "Mg": "6 Cl (3 at 2.44 and 3 at 2.55 Å) [MgCl₆ octahedron]", "Cl1": "2 Mg at 2.55 Å (180° apart) and 4 Rb (2 at 3.37 and 2 at 3.61 Å)", "Cl2": "1 Mg at 2.44 Å, 1 Ba at 2.97 Å and 3 Rb (1 at 3.59 and 2 at 3.62 Å)"}, "lowest_mixture_of_other_formulas": [{"formula": "Rb3Mg2Cl7", "space_group": "I4/mmm", "share_of_atoms": 0.8, "formation_energy_eV_per_atom": -2.31, "structure_is_from": "Alexandria"}, {"formula": "BaCl2", "space_group": "Pnma", "share_of_atoms": 0.2, "formation_energy_eV_per_atom": -3.03, "structure_is_from": "the Materials Project"}], "energy_above_that_mixture_meV_per_atom": 67}, "structure": {"cell": {"a": 7.229, "c": 9.786}, "sites": [["Rb", "1a", 0, 0, 0], ["Rb", "2d", "1/3", "2/3", 0.2698], ["Ba", "1b", 0, 0, 0.5], ["Mg", "2d", "1/3", "2/3", 0.8499], ["Cl", "3e", 0.5, 0, 0], ["Cl", "6i", 0.1729, 0.8271, 0.7075]], "relaxed_in": "r²SCAN+rVV10", "before_relaxation": {"source": "a calculated one from the Alexandria database", "space_group": "P-3m1", "cell": {"a": 7.403, "c": 9.889}, "sites": [["Rb", "1a", 0, 0, 0], ["Rb", "2d", "1/3", "2/3", 0.267], ["Ba", "1b", 0, 0, 0.5], ["Mg", "2d", "1/3", "2/3", 0.8463], ["Cl", "3e", 0.5, 0, 0], ["Cl", "6i", 0.1741, 0.8259, 0.7054]]}}, "notes_on_the_results": {"notes": ["Through its 6 Cl, Ba shares corners with 6 Mg. Through its 6 Cl, Mg shares corners with 3 Ba and 3 Mg (Mg–Cl–Mg 180°). That count leaves out Rb.", "No moments survive from a start with parallel spins.", "The band gap is indirect, from A to Γ. The least direct gap lies at Γ."], "on_the_method": {"known_error": "On compounds with a large volume per atom in our tests, it missed measured formation enthalpies by 0.06 eV per atom and volumes by 1.7% on average. Its competing phases and elements may have used any of our builds. Put on one zero, their energies agreed within 0.13 meV per atom in nine of ten, but about one magnetic run in fifty ended in another state."}}, "run_times": {"relaxation_and_ground_state": ["The learned potential PET-MAD, first guess at the structure, which DFT may not use (15 atoms): 17 s on 4 vCPUs (AMD EPYC).", "r²SCAN+rVV10 single point, 2 runs (15 atoms): 18 s (100 k-points) and 27 s (36 k-points, spin-polarised) on 4 vCPUs (Intel Xeon).", "r²SCAN+rVV10 relaxation (15 atoms, 36 k-points, 5 steps): 5 s on 16 vCPUs (AMD EPYC).", "r²SCAN+rVV10 single point with band energies (15 atoms, 36 k-points, bands at 24 k-points): 5 s on 16 vCPUs (AMD EPYC).", "r²SCAN+rVV10 single point with band energies (15 atoms, 36 k-points, bands at 6 k-points): 23 s on 4 vCPUs (Intel Xeon).", "Together these used 8.3 vCPU-minutes."]}}